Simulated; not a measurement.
{"formula": "LiUO2(PO4)·4H2O", "space_group": "P4/n", "property": "orbital make-up of the electronic states", "method": {"name": "r²SCAN+rVV10, with Löwdin's projections of the states", "program": "our DFT code", "known_error": "In our tests on 61 crystals, our DFT code and VASP agreed within 0.05 eV on a centre and 1 point on a share nine times in ten, but another choice of orbitals often changes a share by 10 to 60% of itself, and typically moves a centre by 0.1 eV, or by 0.3 for an early metal's d and 0.7 for a metal's p."}, "notes": ["Our DFT code projects the states on free atoms' orbitals, made orthogonal by Löwdin's method, and our own script averages over energy, so counts and shares are approximate.", "A shell's centre is the mean energy of the middle 80% of its filled states, over all its element's atoms, and its marks are the means around their 10% and 90% points. Its count includes its share of the bonds, so a formally empty shell has one too.", "What a shell has below the lowest energy that is counted, as in the 2s bands of N, O and F, is left out, so its count can be short.", "Energies are from the valence-band top, and states are counted down to −12 eV. A shell may have gaps between its marks, so its centre is a mean and needn't be a level. Weight in a distant band can pull a mark far out, and the centre too.", "In reality the 5f states of U are much changed by spin–orbit coupling and by correlation, which are left out, so their figures are only a rough guide.", "The shares of the highest filled and the lowest empty state are means over any states that are degenerate with them. Those within 0.3 eV can differ, since a flatter band nearby can outweigh that state.", "The rest of the states lies in shells that aren't named, such as most elements' outer s, or in no orbital, as between the atoms. Most metals' empty p shells aren't projected on, so their neighbours' counts and shares take in part of that weight.", "The d shell of U is wide enough to take in part of the neighbours' states, so its weight in the filled states can be too high.", "The remaining notes are on the crystal's structure and ground state.", "Where empty 5f levels set the gap, that in r²SCAN+rVV10 can be far narrower than a hybrid functional's, and we haven't tested it against measurement.", "With spin–orbit coupling a gap in r²SCAN+rVV10 is usually too narrow, so it needn't be nearer the real one than the gap without."], "structure": {"origin_choice": 2, "cell": {"a": 6.874, "c": 8.987}, "sites": [["Li", "2a", 0.25, 0.75, 0], ["U", "2c", 0.25, 0.25, 0.3989], ["H", "8g", 0.0807, 0.1058, 0.8838], ["H", "8g", 0.0761, 0.8348, 0.2293], ["P", "2b", 0.25, 0.75, 0.5], ["O", "2c", 0.25, 0.25, 0.2003], ["O", "2c", 0.25, 0.25, 0.5973], ["O", "8g", 0.0308, 0.8063, 0.1284], ["O", "8g", 0.0798, 0.6924, 0.6021]], "relaxed_in": "r²SCAN+rVV10", "starting_structure": "a measured one from the Crystallography Open Database"}, "values": {"filled_shells": {"U 6d": {"electrons_per_atom": 1.7, "centre_eV": -3.09, "lower_mark_eV": -5.8, "upper_mark_eV": -1.6}, "U 5f": {"electrons_per_atom": 2.6, "centre_eV": -1.34, "lower_mark_eV": -3.7, "upper_mark_eV": -0.1}, "H 1s": {"electrons_per_atom": 0.4, "centre_eV": -6.25, "lower_mark_eV": -7.1, "upper_mark_eV": -3.8}, "P 3p": {"electrons_per_atom": 1.0, "centre_eV": -4.9, "lower_mark_eV": -5.8, "upper_mark_eV": -2.6}, "O 2p": {"electrons_per_atom": 4.9, "centre_eV": -2.75, "lower_mark_eV": -6.4, "upper_mark_eV": -0.7}}, "shares_within_0.3_eV_of_the_valence_band_top_percent": {"O 2p": 64, "U 5f": 27, "the rest": 8}, "shares_within_0.3_eV_of_the_conduction_band_bottom_percent": {"U 5f": 97, "O 2p": 2, "the rest": 1}, "shares_of_the_highest_filled_state_percent": {"O 2p": 62, "U 5f": 29, "U 6d": 1, "the rest": 8}, "shares_of_the_lowest_empty_state_percent": {"U 5f": 100}}, "ground_state": {"method": "r²SCAN+rVV10", "program": "our DFT code", "energy_above_hull_meV_per_atom": 0, "magnetic_order": "none"}, "run_times": {"this_property": ["Our DFT code, r²SCAN+rVV10 single point with density of states (42 atoms, 48 k-points, 448-point k-mesh for the density of states): 43 s on 16 vCPUs (AMD EPYC)."]}}